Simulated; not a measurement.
{"formula": "MgPd5Cu4", "space_group": "P4/mmm", "property": "electric field gradients and quadrupole couplings", "method": {"name": "r²SCAN", "program": "our DFT code", "known_error": "In our tests on 74 crystals, 83 quadrupole couplings of various elements lay typically 10% from the measured ones, and within 25% four times in five, though small ones can be far off."}, "notes": ["The gradients are for atoms at rest. Vzz is the tensor's principal value of largest size. A coupling is the size of eQVzz/h, for the isotope's tabulated quadrupole moment Q (Stone, IAEA, INDC(NDS)-0833, 2021). A site's number counts its element's sites in the structure's order."], "caution": "Some of these results are doubtful; see the notes after them.", "values": {"sites": {"Mg": {"Vzz_1e21_V_per_m2": 0.04}, "Pd1": {"Vzz_1e21_V_per_m2": -0.66, "asymmetry": 0.0, "isotope": "105Pd", "quadrupole_coupling_size_MHz": 10.5, "highest_NQR_line_MHz": 3.15}, "Pd2": {"Vzz_1e21_V_per_m2": 1.13, "asymmetry": 0.0, "isotope": "105Pd", "quadrupole_coupling_size_MHz": 18.0, "highest_NQR_line_MHz": 5.41}, "Pd3": {"Vzz_1e21_V_per_m2": -0.26, "asymmetry": 0.0, "isotope": "105Pd", "quadrupole_coupling_size_MHz": 4.22, "highest_NQR_line_MHz": 1.27}, "Cu1": {"Vzz_1e21_V_per_m2": 0.47, "asymmetry": 0.0, "Vzz_axis": "along c (towards a neighbouring Cu)", "isotope": "63Cu", "quadrupole_coupling_size_MHz": 2.5, "highest_NQR_line_MHz": 1.25}, "Cu2": {"Vzz_1e21_V_per_m2": 0.12, "asymmetry": 0.0, "Vzz_axis": "along c (towards a neighbouring Cu)", "isotope": "63Cu", "quadrupole_coupling_size_MHz": 0.625, "highest_NQR_line_MHz": 0.313}}}, "structure": {"cell": {"a": 3.032, "c": 14.838}, "sites": [["Mg", "1a", 0, 0, 0], ["Pd", "1d", 0.5, 0.5, 0.5], ["Pd", "2h", 0.5, 0.5, 0.1083], ["Pd", "2h", 0.5, 0.5, 0.3043], ["Cu", "2g", 0, 0, 0.2084], ["Cu", "2g", 0, 0, 0.4025]], "relaxed_in": "r²SCAN", "starting_structure": "a calculated one from the Alexandria database"}, "ground_state": {"method": "r²SCAN", "program": "our DFT code", "energy_above_hull_meV_per_atom": 16, "magnetic_order": "none"}, "notes_on_the_results": {"notes": ["By Löwdin's projections, Cu1's d orbitals hold 9.79 electrons, and dxy + dx²−y² − (dxz + dyz)/2 − dz² is +0.01, with z along the axis of Vzz; Cu2's d orbitals hold 9.77 electrons, and dxy + dx²−y² − (dxz + dyz)/2 − dz² is 0.00, with z along the axis of Vzz. These counts move charge from anions to cations, so they compare only between sites with like neighbours, and to about 0.03 electron. A positive imbalance makes Vzz more positive, but uneven p orbitals, which aren't counted, often outweigh it.", "The gradient at Pd1, Pd2 and Pd3 is what is left of large parts that cancel. In our repeats of gradients over 0.3 × 10²¹ V/m² that passed our other checks, our DFT code's and VASP's sizes differed by over a quarter at 3 of 36 sites of Pd and 12 of 55 of Pt.", "At Mg, Pd1, Pd2 and Pd3, a coarser mesh of k-points may change the gradient by up to a quarter, or by 0.04 × 10²¹ V/m² where it is small.", "At Mg the asymmetry comes out as 0.00, and 25Mg's coupling and highest NQR line as 0.174 and 0.052 MHz. Only Vzz is given as a value, and it shows only that the gradient is near zero, since in a metal so small a one may be mostly the k-mesh's noise."]}, "run_times": {"this_property": ["Our DFT code, r²SCAN single point with electric field gradients (10 atoms, 2,888 k-points): 21 s on 16 vCPUs (AMD EPYC).", "Our DFT code, r²SCAN single point with electric field gradients (10 atoms, 1,350 k-points): 46 s on 4 vCPUs (AMD EPYC).", "Our DFT code, r²SCAN single point (10 atoms, 676 k-points): 34 s on 4 vCPUs (AMD EPYC).", "Together these used 11 vCPU-minutes."]}}